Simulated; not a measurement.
{"formula": "TiNi2Zn", "space_group": "Fm-3m", "property": "orbital make-up of the electronic states", "method": {"name": "r²SCAN, with Löwdin's projections of the states", "program": "our DFT code", "known_error": "In our tests on 61 crystals, our DFT code and VASP agreed within 0.05 eV on a centre and 1 point on a share nine times in ten, but another choice of orbitals often changes a share by 10 to 60% of itself, and typically moves a centre by 0.1 eV, or by 0.3 for an early metal's d and 0.7 for a metal's p."}, "notes": ["Our DFT code projects the states on free atoms' orbitals, made orthogonal by Löwdin's method, and our own script averages over energy, so counts and shares are approximate.", "A shell's centre is the mean energy of the middle 80% of its filled states, over all its element's atoms, and its marks are the means around their 10% and 90% points. Its count includes its share of the bonds, so a formally empty shell has one too.", "In our tests against measurement (in arXiv:1505.05245 and arXiv:2007.11150), r²SCAN put the d states of Zn and Cd 1.6 to 3.2 eV too high.", "Energies are from the Fermi level, and states are counted down to −12 eV, or −17 for Ti 3d and Zn 3d. A shell may have gaps between its marks, so its centre is a mean and needn't be a level. Weight in a distant band can pull a mark far out, and the centre too.", "Densities of states are of both spins, and are converged to about 5%, except beside narrow peaks and in dips. Those at the Fermi level are averaged over about 0.1 eV, so beside a steep edge they take in its tail.", "The rest of the states lies in shells that aren't named, such as most elements' outer s, or in no orbital, as between the atoms. Most metals' empty p shells aren't projected on, so their neighbours' counts and shares take in part of that weight."], "structure": {"cell": {"a": 5.812}, "sites": [["Ti", "4a", 0, 0, 0], ["Ni", "8c", 0.25, 0.25, 0.25], ["Zn", "4b", 0.5, 0.5, 0.5]], "relaxed_in": "r²SCAN", "starting_structure": "a calculated one from the Open Quantum Materials Database"}, "values": {"filled_shells": {"Ti 3d": {"electrons_per_atom": 3.1, "centre_eV": -2.43, "lower_mark_eV": -5.0, "upper_mark_eV": -0.4}, "Ni 3d": {"electrons_per_atom": 8.9, "centre_eV": -2.25, "lower_mark_eV": -3.5, "upper_mark_eV": -1.1}, "Zn 3d": {"electrons_per_atom": 9.9, "centre_eV": -7.29, "lower_mark_eV": -7.5, "upper_mark_eV": -6.9}}, "states_at_the_fermi_level_per_eV_per_atom": 0.66, "mean_states_per_eV_per_atom_in_ranges_from_the_fermi_level": {"−1.5 to 0 eV": 0.68, "−0.3 to 0 eV": 0.77, "0 to 0.3 eV": 0.7, "0 to 1.5 eV": 0.61}, "shares_at_the_fermi_level_percent": {"Ni 3d": 46, "Ti 3d": 34, "the rest": 20}, "states_at_the_fermi_level_per_eV_per_atom_of_its_element": {"Ti 3d": 0.91, "Ni 3d": 0.61, "Zn 3d": 0.009}}, "ground_state": {"method": "r²SCAN", "program": "our DFT code", "energy_above_hull_meV_per_atom": 0, "magnetic_order": "none"}, "notes_on_the_results": {"notes": ["Within 1.5 eV of the Fermi level the density of states, per eV and atom and averaged over about 0.1 eV, is highest (2.04) at the lower end of that range. Within 1.5 eV of the Fermi level it is lowest (0.15) at −0.75 eV."]}, "run_times": {"this_property": ["Our DFT code, r²SCAN single point with density of states (4 atoms, 11×11×11 k-mesh, 20×20×20 k-mesh for the density of states): 13 s on 4 vCPUs (AMD EPYC)."]}}